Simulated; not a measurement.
{"formula": "PdAu8Al6", "space_group": "R-3", "property": "optical response and colour of a metal", "method": {"name": "r²SCAN", "program": "dft", "known_error": "In our tests on 21 metals, its reflectance near 633 nm missed the measured one by 4 percentage points in the median, but by 19 to 28 in copper, TiN and AuAl₂, and in an earlier test by 38 in VN."}, "notes": ["The spectrum is that of independent particles, without local fields or spin–orbit coupling. The free electrons' damping isn't calculated, but taken as 0.1 eV. The transitions between bands are smeared by 0.1 eV, and their lifetimes, which would smooth peaks and dips, are left out.", "A reflectance is a flat surface's at normal incidence, and the colour is that of its mirror reflection in daylight. They and ε are means over polarisations. The film is free-standing and has that mean ε, and the sunlight is AM1.5G. The sphere is far smaller than the wavelength, and a value for a range is a mean over photon energy.", "r²SCAN puts the filled d bands of Au too high, so any transitions from them begin too low, in a true metal by some tenths of an eV.", "The lowest plasmon is taken as the first energy at which ε₁ rises through zero with an ε₂ under 2, or under 5 if that zero is sharp."], "caution": "The crystal's structure or ground state is in some doubt; see the notes after the results.", "structure": {"cell": {"a": 7.43, "c": 16.157}, "sites": [["Pd", "3a", 0, 0, 0], ["Au", "6c", 0, 0, 0.3673], ["Au", "18f", -0.0205, 0.3444, 0.2145], ["Al", "18f", 0.028, 0.6749, 0.9486]], "relaxed_in": "r²SCAN", "starting_structure": "a calculated one from the Alexandria database"}, "values": {"unscreened_plasma_energy_of_free_electrons_eV": 5.48, "least_unscreened_plasma_energy_over_polarisations_eV": 5.43, "polarisation_of_plasmon_and_onset": "none, as they are those of the mean ε", "lowest_plasmon_eV": null, "interband_onset_eV": null, "reflectance_percent": {"450 nm": 69, "550 nm": 70, "633 nm": 70, "650 nm": 69}, "permittivity_at_633_nm": {"ε1": -14, "ε2": 27}, "interband_ε2": {"0.5 eV": 80, "0.75 eV": 61, "1 eV": 47, "1.25 eV": 37, "1.5 eV": 31, "2 eV": 26, "3 eV": 9.8, "5 eV": 4.3}, "plasmonic_quality_−ε1/ε2_at_633_nm": 0.53, "colour_CIELAB": {"L*": 87, "a*": -1, "b*": 1, "C*": 2}, "sunlight_absorbed_by_an_opaque_piece_percent": 28, "daylight_through_a_10_nm_film_percent": 18, "width_of_hyperbolic_range_eV": 0.0, "absorption_of_a_small_sphere_in_water_um2_per_um3": {"400 to 700 nm": 13, "700 to 1350 nm": 3.5}, "mean_interband_ε2_from_800_to_2500_nm": 49}, "ground_state": {"method": "r²SCAN", "program": "dft", "energy_above_hull_meV_per_atom": 49, "magnetic_order": "none"}, "notes_on_the_results": {"notes": ["The free electrons' plasma energy is 5.48 eV (5.4 across c and 5.6 along c). The mean ε₁ first rises through zero at 8.35 eV, but with an ε₂ of 3.1 that is too damped to count as a plasmon. With such a loss a zero counts only if its width is under a fifth of its energy, and this one's width is more than that energy. The mean ε has no plasmon up to 22 eV.", "The mean ε₂ of the transitions between bands is already over 1 at 0.3 eV, the lowest energy that is looked at, so no onset is given.", "The absorption of a small sphere of it in water has no strong, clear peak between 0.5 and 5 eV, but rises to 111 μm² per μm³ by 5 eV. The sphere's plasmon needs ε₁ near −3.5 and a small ε₂.", "From 7.74 eV to 8 eV, the highest that is looked at, ε₁ is negative for one polarisation and positive for another, and that is the widest of several such stretches. But to count as hyperbolic it has to be larger in size than ε₂ in both, and no such range is 0.05 eV wide. Within that stretch it comes nearest at 7.88 eV, where ε is 0.03 + 3.4i across c and −0.21 + 3.2i along c.", "The remaining notes are on the crystal's structure and ground state.", "The crystal's relaxation moved far from the starting structure."]}, "run_times": {"this_property": ["r²SCAN single point with independent-particle optics (15 atoms, 324 k-points, 178 bands, k·p interpolation between the k-points): 1.8 min on 16 vCPUs (AMD EPYC)."]}}